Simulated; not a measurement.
{"formula": "CuCoP2O7", "space_group": "P1", "property": "infrared spectrum", "method": {"name": "r²SCAN+U (U = 2.3 eV on Co), from the harmonic vibrations at Γ and the Born charges, with those charges from Berry phases, and with the electronic permittivity in HSE06", "program": "dft", "known_error": "In our tests of r²SCAN on 200 measured infrared and Raman lines of 41 crystals, half of the frequencies were within 1.6% and nine in ten within 7%, soft ones worst, but no intensity was compared with a measurement; none of those tests was on a magnet."}, "notes": ["In our tests HSE06's electronic permittivity was 5% below the measured one in MnO, and 7 to 25% below PBEsol+U's in four oxides.", "By symmetry, the optical modes are 30A, seen in both Raman and infrared spectra.", "Only a few kinds of bond are examined in naming a mode's motion, so it may also stretch others.", "The lines are at their harmonic, transverse frequencies. Stability away from Γ wasn't calculated. Intensities are areas, averaged over directions and for a mole of the formula as it's written. A relative one has the largest as 100. Only the main shares of the kinetic energy are given.", "The remaining notes are on the crystal's structure and ground state.", "r²SCAN binds monovalent Cu in oxides too weakly against divalent Cu and the metal, by about 0.1 eV for each Cu atom in our test against measurement. So it makes Cu₂O unstable against CuO and Cu, though the real one is stable.", "r²SCAN+U can choose the wrong magnetic order, or give one to a crystal that really has none.", "With a U, an order of the d orbitals can distort a crystal far more than it really does."], "caution": "Some of these results are doubtful; see the notes after them.", "structure": {"cell": {"a": 4.555, "b": 5.231, "c": 5.411, "alpha": 101.29, "beta": 100.87, "gamma": 101.12}, "sites": [["Cu", "1a", 0, 0, 0], ["Co", "1a", 0.9897, 0.6456, 0.4066], ["P", "1a", 0.4231, 0.5123, 0.895], ["P", "1a", 0.6038, 0.1, 0.4763], ["O", "1a", 0.2399, 0.6717, 0.7521], ["O", "1a", 0.243, 0.3541, 0.0467], ["O", "1a", 0.2905, 0.9322, 0.3093], ["O", "1a", 0.5323, 0.3089, 0.6952], ["O", "1a", 0.7277, 0.6955, 0.0681], ["O", "1a", 0.7874, 0.932, 0.6183], ["O", "1a", 0.7883, 0.2535, 0.3249]], "relaxed_in": "r²SCAN+U (U = 2.3 eV on Co)", "starting_structure": "a calculated one from the Materials Project"}, "values": {"infrared_active_lines": 30, "strongest_line_cm-1": 1072, "its_intensity_km_per_mol": 1585, "total_intensity_km_per_mol": 9098, "highest_polar_longitudinal_frequency_cm-1": 1237, "lines": [{"frequency_cm-1": 58, "symmetry": "A", "relative_intensity": 3, "raman_active": true, "kinetic_energy": "O 76%, Co 17%", "motion": "bends P₂O₇ groups"}, {"frequency_cm-1": 86, "symmetry": "A", "relative_intensity": 4, "raman_active": true, "kinetic_energy": "Cu 65%, O 25%"}, {"frequency_cm-1": 130, "symmetry": "A", "relative_intensity": 0, "raman_active": true, "kinetic_energy": "O 60%, Co 28%", "motion": "bends P₂O₇ groups"}, {"frequency_cm-1": 149, "symmetry": "A", "relative_intensity": 10, "raman_active": true, "kinetic_energy": "O 48%, Co 38%"}, {"frequency_cm-1": 156, "symmetry": "A", "relative_intensity": 0, "raman_active": true, "kinetic_energy": "Cu 36%, Co 34%, O 23%"}, {"frequency_cm-1": 189, "symmetry": "A", "relative_intensity": 3, "raman_active": true, "kinetic_energy": "O 79%"}, {"frequency_cm-1": 196, "symmetry": "A", "relative_intensity": 1, "raman_active": true, "kinetic_energy": "Cu 44%, O 30%, Co 17%"}, {"frequency_cm-1": 213, "symmetry": "A", "relative_intensity": 3, "raman_active": true, "kinetic_energy": "O 84%", "motion": "turns P₂O₇ groups"}, {"frequency_cm-1": 270, "symmetry": "A", "relative_intensity": 17, "raman_active": true, "kinetic_energy": "O 54%, Cu 25%", "motion": "stretches Cu–O"}, {"frequency_cm-1": 320, "symmetry": "A", "relative_intensity": 7, "raman_active": true, "kinetic_energy": "O 64%, Co 16%"}, {"frequency_cm-1": 350, "symmetry": "A", "relative_intensity": 4, "raman_active": true, "kinetic_energy": "O 67%, P 17%"}, {"frequency_cm-1": 365, "symmetry": "A", "relative_intensity": 6, "raman_active": true, "kinetic_energy": "O 80%", "motion": "bends P₂O₇ groups"}, {"frequency_cm-1": 372, "symmetry": "A", "relative_intensity": 0, "raman_active": true, "kinetic_energy": "O 92%", "motion": "bends P₂O₇ groups"}, {"frequency_cm-1": 388, "symmetry": "A", "relative_intensity": 3, "raman_active": true, "kinetic_energy": "O 76%", "motion": "bends P₂O₇ groups"}, {"frequency_cm-1": 406, "symmetry": "A", "relative_intensity": 2, "raman_active": true, "kinetic_energy": "O 86%", "motion": "bends P₂O₇ groups"}, {"frequency_cm-1": 413, "symmetry": "A", "relative_intensity": 7, "raman_active": true, "kinetic_energy": "O 66%, Cu 18%", "motion": "stretches Cu–O and Co–O"}, {"frequency_cm-1": 466, "symmetry": "A", "relative_intensity": 3, "raman_active": true, "kinetic_energy": "O 95%", "motion": "bends P₂O₇ groups"}, {"frequency_cm-1": 505, "symmetry": "A", "relative_intensity": 7, "raman_active": true, "kinetic_energy": "O 67%, P 30%", "motion": "bends P₂O₇ groups"}, {"frequency_cm-1": 519, "symmetry": "A", "relative_intensity": 56, "raman_active": true, "kinetic_energy": "O 61%, P 37%", "motion": "bends P₂O₇ groups"}, {"frequency_cm-1": 527, "symmetry": "A", "relative_intensity": 7, "raman_active": true, "kinetic_energy": "O 58%, P 37%", "motion": "bends P₂O₇ groups"}, {"frequency_cm-1": 565, "symmetry": "A", "relative_intensity": 10, "raman_active": true, "kinetic_energy": "O 79%, P 20%", "motion": "bends P₂O₇ groups"}, {"frequency_cm-1": 590, "symmetry": "A", "relative_intensity": 11, "raman_active": true, "kinetic_energy": "O 81%, P 19%", "motion": "bends P₂O₇ groups"}, {"frequency_cm-1": 714, "symmetry": "A", "relative_intensity": 0, "raman_active": true, "kinetic_energy": "P 63%, O 37%", "motion": "stretches P–O symmetrically"}, {"frequency_cm-1": 930, "symmetry": "A", "relative_intensity": 53, "raman_active": true, "kinetic_energy": "O 85%", "motion": "stretches P–O"}, {"frequency_cm-1": 1011, "symmetry": "A", "relative_intensity": 99, "raman_active": true, "kinetic_energy": "O 63%, P 37%", "motion": "stretches P–O antisymmetrically"}, {"frequency_cm-1": 1048, "symmetry": "A", "relative_intensity": 10, "raman_active": true, "kinetic_energy": "O 68%, P 32%", "motion": "stretches P–O"}, {"frequency_cm-1": 1072, "symmetry": "A", "relative_intensity": 100, "raman_active": true, "kinetic_energy": "O 68%, P 32%", "motion": "stretches P–O"}, {"frequency_cm-1": 1102, "symmetry": "A", "relative_intensity": 48, "raman_active": true, "kinetic_energy": "O 69%, P 31%", "motion": "stretches P–O antisymmetrically"}, {"frequency_cm-1": 1107, "symmetry": "A", "relative_intensity": 52, "raman_active": true, "kinetic_energy": "O 88%", "motion": "stretches P–O antisymmetrically"}, {"frequency_cm-1": 1140, "symmetry": "A", "relative_intensity": 45, "raman_active": true, "kinetic_energy": "O 59%, P 41%", "motion": "stretches P–O antisymmetrically"}]}, "ground_state": {"method": "r²SCAN+U", "program": "dft", "energy_above_hull_meV_per_atom": 25, "magnetic_order": "antiferromagnetic"}, "notes_on_the_results": {"notes": ["The second strongest line, at 1011 cm⁻¹, is 99% as strong as the strongest, so a small error could make them change places.", "The Born charges, as means over directions and each element's atoms, are 2.27 for Cu, 2.40 for Co, 4.10 for P and −1.84 for O. A line's dipole needn't follow from the mean Born charges, since their principal values run from −4.17 to −0.99 for O.", "The remaining notes are on the crystal's structure and ground state.", "The crystal's relaxation began in space group C2 with 11 atoms in the primitive cell, and didn't keep that symmetry.", "The crystal lies 25 meV per atom above another structure of this formula, one built by analogy with a form of ZnCoP₂O₇, in space group P2_1/c.", "The crystal has moments on Cu, which has no U, and in our tests on such compounds the gap in r²SCAN+U was typically a third of HSE06's."]}, "run_times": {"this_property": ["r²SCAN+U finite-difference Γ-point phonons with their ground state (22 atoms, 112 k-points, spin-polarised): 4.5 h on 16 vCPUs (AMD EPYC).", "r²SCAN+U finite-difference Γ-point phonons with their ground state (22 atoms, 450 k-points, spin-polarised): 5.8 h on 32 vCPUs (AMD EPYC).", "r²SCAN+U single point with Berry-phase polarisation, 67 runs (22 atoms, 196 k-points, spin-polarised): 3.0 to 6.1 min each on 16 vCPUs (AMD EPYC), summing to 5.5 h.", "HSE06 single point (22 atoms, 40 k-points, spin-polarised): 15 min on 16 vCPUs (AMD EPYC).", "HSE06 DFPT permittivity and Born charges with their ground state (22 atoms, 40 k-points, spin-polarised): 44 min on 32 vCPUs (AMD EPYC).", "Together these used 373 vCPU-hours."]}}